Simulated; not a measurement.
{"formula": "Cs3Bi2I6Cl3", "space_group": "P-3m1", "property": "relaxed structure and ground state", "method": {"name": "r²SCAN", "program": "dft", "spin_orbit_shift_from": {"band gap": "r²SCAN+SOC", "formation energy": "r²SCAN+SOC"}, "in_general": "The crystal is relaxed with density functional theory in a plane-wave PAW code, using r²SCAN, a meta-GGA functional, with spin. DFT starts from a learned potential's guess (PET-MAD or PET-OMat) where that lies near the starting structure, and from the starting structure too where the guess goes far. A few collinear magnetic orders are tried wherever a moment survives, and the relaxation keeps the starting symmetry unless such an order lowers it. All this is at 0 K, for perfectly ordered crystals, without zero-point energy, spin–orbit coupling, a Hubbard U or long-range dispersion forces."}, "structure": {"cell": {"a": 8.344, "c": 10.11}, "sites": [["Cs", "1a", 0, 0, 0], ["Cs", "2d", "1/3", "2/3", 0.3113], ["Bi", "2d", "1/3", "2/3", 0.837], ["I", "6i", 0.1647, 0.8353, 0.6739], ["Cl", "3e", 0.5, 0, 0]], "relaxed_in": "r²SCAN", "starting_structure": "a calculated one, made by putting other elements into a structure from the Materials Project or the Crystallography Open Database and relaxing it with the learned potential PET-OMat", "before_relaxation": {"space_group": "P-3m1", "cell": {"a": 8.418, "c": 10.367}, "sites": [["Cs", "1a", 0, 0, 0], ["Cs", "2d", "1/3", "2/3", 0.3162], ["Bi", "2d", "1/3", "2/3", 0.8423], ["I", "6i", 0.1659, 0.8341, 0.679], ["Cl", "3e", 0.5, 0, 0]]}}, "values": {"volume_Å3_per_atom": 43.54, "density_g_per_cm3": 4.59, "formation_energy_eV_per_atom": -1.308, "cohesive_energy_eV_per_atom": 2.6, "band_gap_eV": 2.4, "least_direct_gap_eV": 2.42, "formation_energy_with_spin_orbit_eV_per_atom": -1.259, "band_gap_with_spin_orbit_eV": 1.64, "magnetic_order": "none"}, "notes_on_the_results": {"notes": ["Relaxed Cs₃Bi₂I₆Cl₃: space group P-3m1, 14 atoms in the primitive cell, 43.54 Å³ per atom, 4.59 g/cm³", "Neighbours: Cs1 has 6 I at 4.07 Å and 6 Cl at 4.17 Å [CsI₆Cl₆ cuboctahedron]. Cs2 has 3 Cl at 3.96 Å and 9 I (6 at 4.17 and 3 at 4.40 Å) [CsCl₃I₉ cuboctahedron]. Bi has 3 Cl at 2.92 Å and 3 I at 2.94 Å. I has 1 Bi at 2.94 Å and 4 Cs (1 at 4.07, 2 at 4.17 and 1 at 4.40 Å). Cl has 2 Bi at 2.92 Å (180° apart) and 4 Cs (2 at 3.96 and 2 at 4.17 Å).", "Formation energy: −1.308 eV per atom, from bcc Cs (space group Im-3m), rhombohedral Bi (space group R-3m), solid I₂ (space group Cmce) and Cl₂ molecules.", "Magnetism: no moments survive from a start with parallel spins.", "Band gap (r²SCAN): 2.40 eV, indirect, from a point near k = (0.11, 0.09, 0) to Γ. At their nearest, the two edges' k-points lie 0.15 Å⁻¹ apart. The least direct gap is 2.42 eV, at Γ. Here k is in the reciprocal axes of the conventional cell.", "Band gap in r²SCAN, with spin–orbit coupling: 1.64 eV, against 2.40 eV without it. With it the least direct gap is 1.68 eV.", "In r²SCAN the coupling raises the formation energy by 0.049 eV per atom, to −1.259."]}, "run_times": {"this_calculation": ["The learned potential PET-MAD, first guess at the structure, which DFT may not use (14 atoms): 13 s on 4 vCPUs (Intel Xeon).", "r²SCAN single point, 2 runs (14 atoms, 18 k-points): 7 s and 24 s (spin-polarised) on 4 vCPUs (AMD EPYC).", "r²SCAN relaxation (14 atoms, 18 k-points, 7 steps): 41 s on 4 vCPUs (Intel Xeon).", "r²SCAN relaxation (14 atoms, 100 k-points, 2 steps): 11 s on 16 vCPUs (AMD EPYC).", "r²SCAN single point with band energies (14 atoms, 18 k-points, bands at 35 k-points): 36 s on 16 vCPUs (AMD EPYC).", "r²SCAN single point with band energies, 2 runs (14 atoms, 18 k-points): 12 s (bands at 21 k-points) and 16 s (bands at 23 k-points) on 4 vCPUs (AMD EPYC).", "r²SCAN+SOC single point with band energies, 2 runs (14 atoms, 18 k-points): 46 s (with a search for the band edges over many further k-points) and 56 s (bands at 9 k-points) on 16 vCPUs (AMD EPYC).", "Together these used 47 vCPU-minutes."]}}